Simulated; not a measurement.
{"formula": "Y2HfO5", "space_group": "Pnma", "property": "large polarons", "method": {"name": "r²SCAN, by Fröhlich's model and Feynman's solution of it, from the band masses, the Born charges and the vibrations at Γ", "program": "dft", "known_error": "In our tests on six simple semiconductors and halides, the electrons' coupling lay within 20% of the value that follows from measurements in five (listed by Devreese, arXiv:cond-mat/0004497) and was half of it in CuCl (whose measured phonon we took from memory), and holes, edges of d or f bands and compounds of Pb, Bi or Po weren't tested."}, "notes": ["Spin–orbit coupling is left out. Where an edge is made of the levels of Hf, other than s levels, it can change that carrier's mass severalfold, and the other values change with the mass.", "Masses are in electron masses, at the polar phonons' energy from each band edge, and α is the Fröhlich coupling. The model leaves out short-range forces, which can trap a carrier whatever its α.", "Here k is in the reciprocal vectors of the cell that is given.", "The remaining notes are on the crystal's structure and ground state.", "The gap in r²SCAN is typically 20 to 30% too narrow, by our tests."], "caution": "The crystal's structure or ground state is in some doubt; see the notes after the results.", "values": {"electron_frohlich_coupling": 2.59, "electron_polaron_binding_meV": 180, "electron_polaron_mass_m_e": 1.3, "hole_frohlich_coupling": null, "hole_polaron_binding_meV": null, "hole_polaron_mass_m_e": null, "mean_longitudinal_polar_phonon_meV": 67}, "structure": {"cell": {"a": 7.484, "b": 3.73, "c": 15.696}, "sites": [["Y", "4c", 0.0967, 0.25, 0.0887], ["Y", "4c", 0.1374, 0.25, 0.7406], ["Hf", "4c", 0.1266, 0.25, 0.4285], ["O", "4c", 0.3033, 0.25, 0.3309], ["O", "4c", 0.3591, 0.25, 0.5041], ["O", "4c", 0.4077, 0.25, 0.1545], ["O", "4c", 0.3986, 0.25, 0.6795], ["O", "4c", 0.4051, 0.25, 0.9688]], "relaxed_in": "r²SCAN", "starting_structure": "a calculated one from the Materials Project"}, "ground_state": {"method": "r²SCAN", "program": "dft", "energy_above_hull_meV_per_atom": 33, "magnetic_order": "none"}, "notes_on_the_results": {"notes": ["ε∞ is 4.00 and ε₀ is 21.0, and 1/ε∞ − 1/ε₀, as a mean over directions, is 0.201. The longitudinal polar modes that screen most lie between 44 and 93 meV.", "Electrons, at Γ: the conductivity mass is 0.76, and α uses ⟨√m⟩² = 0.78. Summed over the polar modes, α is 2.59, and with a mean phonon of 67 meV the length √(ħ/2mω) is 8.5 Å. The polaron is bound by 180 meV, and its mass is 1.3.", "Holes, at Γ: the conductivity mass is 0.70, and α uses ⟨√m⟩² = 4.0. Summed over the polar modes, α is 5.87, and with a mean phonon of 67 meV the length √(ħ/2mω) is 3.8 Å. The polaron is bound by 438 meV, and its mass is 1.9. With the band's anisotropy, the coupling is taken to add to the polaron's mass as α = 4.13 would in a round band. By direction and band, the masses run from about 2.6 to 24 or more, so one mass stands for them only roughly. The polaron's binding and mass are unsure, since so strongly coupled a carrier may well trap itself and hop, which a large polaron's model doesn't describe. None of these numbers for the holes counts as a value, since in some directions their band turns back short of the energy at which its mass is fitted, which can make the conductivity mass several times too light, and since in r²SCAN another valley at a point near k = (0.49, 0, 0), or a flat stretch of the band, lies within 0.05 eV of their edge, and the model leaves that out.", "The remaining notes are on the crystal's structure and ground state.", "Learned potentials relaxed some other structures of this formula and put them higher, and DFT didn't calculate them, so one may still be lower."]}, "run_times": {"this_property": ["r²SCAN DFPT Γ-point phonons, permittivity and Born charges with their ground state (32 atoms, 24 k-points, further k-points of its own for the field's response): 3.6 min on 16 vCPUs (Intel Xeon).", "r²SCAN single point with band energies (32 atoms, 24 k-points, bands at 56 k-points): 21 s on 16 vCPUs (AMD EPYC).", "r²SCAN single point with band energies, 3 runs (32 atoms, 24 k-points, bands at 4 k-points): 25 to 27 s each on 4 vCPUs (AMD EPYC), summing to 78 s.", "Together these used 68 vCPU-minutes."]}}